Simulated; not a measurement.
{"formula": "TiB2", "space_group": "P6/mmm", "property": "surface energy and work function", "of": {"face": "(1 0 -1 0)", "termination": "half a plane of Ti, with B at 0.87 Å beneath it as cut"}, "method": {"name": "r²SCAN on a slab", "program": "dft", "known_error": "In our r²SCAN tests, work functions were 0.2 eV too low on average and up to 0.7 (37 faces of 16 crystals), and five elements' mean surface energies within 21% of measurement; compounds' are untested."}, "notes": ["The surface stress is rough: in our test on one face of a metal, it went from 0.8 to 1.9 N/m with the mesh and the thickness.", "The cut leaves half of one plane on each side, and a face that ends in a whole plane can have very different values.", "The slab is bare and stoichiometric. A learned potential (PET-OMat) chose its cut and starting positions, from which r²SCAN relaxed it. A reconstruction may have been missed, and no other thickness was tried."], "structure": {"cell": {"a": 3.025, "c": 3.222}, "sites": [["Ti", "1a", 0, 0, 0], ["B", "2d", "1/3", "2/3", 0.5]], "relaxed_in": "r²SCAN", "starting_structure": "a measured one from the Crystallography Open Database", "slab": {"atoms": 36, "thickness_A": 15.7, "surface_cell": {"a": 3.02, "b": 6.44, "gamma": 90.0}}}, "values": {"surface_energy_J_per_m2": 4.32, "work_function_eV": 3.48, "tensile_surface_stress_averaged_over_directions_N_per_m": 1.4, "outer_atoms_move_out_from_slab_middle_A": {"Ti": -0.13}}, "measured": ["Measured on TiB2 (P6/mmm): work function 3.95 eV (probably effective work function, thermionic emission).", "Measured on TiB2 (P6/mmm): work function 4.19 eV.", "Measured on TiB2 (P6/mmm): work function 3.95 eV (Richardson constant A = 35 A/cm2/K2, thermionic emission)."], "ground_state": {"method": "r²SCAN", "program": "dft", "energy_above_hull_meV_per_atom": 0, "magnetic_order": "none"}, "notes_on_the_results": {"notes": ["The cut breaks 61.6 Ti–B (2.38 Å), 30.8 Ti–Ti (3.02 to 3.22 Å) and 10.3 B–B (1.75 Å) bonds per nm², for the two new faces together."]}, "run_times": {"this_property": ["The learned potential PET-OMat, first guess at the structure, which DFT may not use (3 atoms): 10 s on 4 vCPUs (AMD EPYC).", "The learned potential PET-OMat, screening and relaxations of candidate slabs, 3 runs (at most 112 atoms): from 20 s (1 face) to 96 s (12 faces) on 16 vCPUs (AMD EPYC), summing to 2.3 min.", "r²SCAN relaxation in a fixed cell, 3 runs (cell with vacuum): from 18 s (15 atoms, 144 k-points, 4 steps) to 55 s (36 atoms, 72 k-points, 5 steps) on 16 vCPUs (AMD EPYC), summing to 1.9 min.", "r²SCAN single point, 2 runs (cell with vacuum): 13 s (24 atoms, 324 k-points) and 19 s (36 atoms, 162 k-points) on 16 vCPUs (AMD EPYC).", "r²SCAN single point, 4 runs: from 2 s (3 atoms, 6,804 k-points) to 27 s (3 atoms, 10,368 k-points) on 4 vCPUs (AMD EPYC), summing to 60 s.", "Together these used 80 vCPU-minutes.", "These runs were for 3 cuts of its faces together."]}}